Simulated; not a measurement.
{"formula": "Y2ZnO4", "space_group": "C2/m", "property": "lattice thermal conductivity", "of": {"temperature_K": 300}, "method": {"name": "the phonons' Boltzmann equation with three-phonon, four-phonon and isotope scattering, and wave-like tunnelling between branches, on forces from r²SCAN", "program": "The DFT code, phono3py 4.13 and FourPhonon 1.3, with our own scripts for the force constants", "known_error": "In our test of r²SCAN near 300 K on 7 crystals with such strongly damped phonons, it was typically a factor of 1.4 from the measured value, and mostly too low."}, "notes": ["The crystal is taken as perfectly ordered, and any mixing of its elements on one kind of site, as in a solid solution, would usually lower the conductivity, and greatly if their masses differ widely.", "The conductivity is a mean over directions, for the perfect lattice as it is at 0 K, whether or not that survives to this temperature.", "The force constants were fitted to the forces in 100 randomly displaced supercells, with Born charges found by perturbation theory with r²SCAN.", "The strongest bonds set the cubic forces' share, which says little of a loosely held atom.", "The carriers' medians are weighted by the heat that each mode carries, and that of the free path needn't be the product of the other two. These medians follow whichever modes still carry the heat, so more scattering can raise them.", "Branches are counted from the lowest at each wavevector.", "The phonons' mesh has 450 wavevectors, and a listed mode's share of the heat is that of all its equivalent wavevectors together. The modes nearest Γ also stand for the longer waves that the mesh misses, so their shares, and those of the lowest frequencies, depend on the mesh. The four-phonon rates are sampled at random, so the lifetime and share of a mode that is scattered mostly that way can be far off.", "Tunnelling between branches is in the conductivity, and is left out of the shares of the heat and of the medians.", "The grains' walls are taken to scatter every phonon. The values by axis within one grain have the bulk crystal's tunnelling.", "An element's sites are numbered in the order in which the structure lists them.", "Wavevectors q are in the reciprocal axes of the conventional cell.", "The remaining notes are on the crystal's structure and ground state.", "The gap in r²SCAN is typically 20 to 30% too narrow, by our tests."], "caution": "Some of these results are doubtful; see the notes after them.", "structure": {"cell": {"a": 13.357, "b": 3.541, "c": 9.724, "beta": 121.08}, "sites": [["Y", "4i", 0.1132, 0, 0.4517], ["Y", "4i", 0.3433, 0, 0.1874], ["Zn", "4i", 0.349, 0, 0.7898], ["O", "4i", 0.0809, 0, 0.6544], ["O", "4i", 0.2548, 0, 0.3677], ["O", "4i", 0.298, 0, 0.9326], ["O", "4i", 0.4546, 0, 0.7211]], "relaxed_in": "r²SCAN", "starting_structure": "a guess, made by putting other elements into another crystal's structure, and relaxing or resizing it with learned potentials"}, "values": {"conductivity_W_per_m_K": 2.1, "conductivity_by_axis_W_per_m_K": {"a": 2.3, "b": 1.8, "c": 2.5}, "principal_conductivities_W_per_m_K": [1.8, 1.9, 2.6], "isotopically_pure_conductivity_W_per_m_K": 2.1, "conductivity_in_100_nm_grains_W_per_m_K": 1.7, "conductivity_by_axis_within_one_100_nm_grain_W_per_m_K": {"a": 1.8, "b": 1.7, "c": 1.8}, "frequency_below_which_heat_is_carried_in_100_nm_grains_cm-1": {"50%": 155, "90%": 381}, "percent_of_heat_by_the_lowest_three_branches_in_100_nm_grains": 27, "lattice_thermal_diffusivity_mm2_per_s": 0.89, "isochoric_heat_capacity_MJ_per_m3_K": 2.38, "heat_carriers": {"median_free_path_nm": 3.9, "median_speed_km_per_s": 2.9, "median_lifetime_ps": 1.3, "percent_of_heat_capacity_that_carries_half_the_heat": 0.98}, "frequency_below_which_heat_is_carried_cm-1": {"50%": 97, "90%": 335}, "percent_of_heat_by_frequency_cm-1": {"0 to 50": 42, "50 to 100": 9, "100 to 150": 11, "150 to 200": 13, "200 to 250": 8, "250 to 300": 4, "300 to 350": 3, "350 to 400": 3, "400 to 450": 1, "over 450": 5}, "percent_of_heat_by_branch": {"1": 9, "2": 34, "3": 4, "4": 2, "5": 3, "6": 3, "7 to 42": 46}, "modes_that_carry_the_most_heat": [{"branch": 2, "at": "q = (0, 0, 1/5)", "equivalent_wavevectors": 2, "frequency_cm-1": 30, "speed_km_per_s": 3.7, "lifetime_ps": 100, "percent_of_heat": 15.4}, {"branch": 2, "at": "q = (1/3, 0, 0)", "equivalent_wavevectors": 2, "frequency_cm-1": 38, "speed_km_per_s": 3.7, "lifetime_ps": 56, "percent_of_heat": 9.3}, {"branch": 2, "at": "q = (0, 1/15, 0)", "equivalent_wavevectors": 2, "frequency_cm-1": 25, "speed_km_per_s": 3.9, "lifetime_ps": 31, "percent_of_heat": 4.0}, {"branch": 1, "at": "q = (1/3, 0, −1/5)", "equivalent_wavevectors": 2, "frequency_cm-1": 28, "speed_km_per_s": 3.0, "lifetime_ps": 30, "percent_of_heat": 3.2}, {"branch": 2, "at": "q = (1/3, 0, −1/5)", "equivalent_wavevectors": 2, "frequency_cm-1": 35, "speed_km_per_s": 3.7, "lifetime_ps": 14, "percent_of_heat": 2.4}, {"branch": 3, "at": "q = (1/3, 0, 0)", "equivalent_wavevectors": 2, "frequency_cm-1": 54, "speed_km_per_s": 5.2, "lifetime_ps": 3.4, "percent_of_heat": 1.1}, {"branch": 1, "at": "q = (1/3, 1/15, −1/5)", "equivalent_wavevectors": 4, "frequency_cm-1": 32, "speed_km_per_s": 2.8, "lifetime_ps": 7.2, "percent_of_heat": 1.1}, {"branch": 2, "at": "q = (0, 2/15, 0)", "equivalent_wavevectors": 2, "frequency_cm-1": 49, "speed_km_per_s": 3.7, "lifetime_ps": 8.3, "percent_of_heat": 0.8}], "heat_capacity_weighted_anharmonic_linewidth_percent_of_frequency": 7.5, "that_linewidth_without_four_phonon_scattering_percent": 3.7, "cubic_forces_at_classical_thermal_displacements_percent_of_harmonic": 15, "four_phonon_percent_of_heat_carrying_phonons_scattering": 26, "tunnelling_percent_of_conductivity": 26}, "ground_state": {"method": "r²SCAN", "program": "dft", "energy_above_hull_meV_per_atom": 63, "magnetic_order": "none"}, "notes_on_the_results": {"notes": ["The direction of the lowest principal value lies along b.", "The conductivity would be 66% higher without four-phonon scattering, and unchanged in the relaxation-time approximation. The rise without four-phonon scattering is more than those collisions' share suggests, partly since it rests on modes with little other scattering, which are sampled coarsely.", "Our own correction for the longest sound waves, which phono3py's mesh samples poorly, gives 13% of the conductivity.", "Tunnelling isn't calculated again for the mean values without four-phonon scattering, with one isotope of each element and in grains, but is held at 0.54 W/(m K).", "By the fitted force constants, the lowest optical mode at Γ is 54 cm⁻¹, moving the atoms mostly along b, with 85% of its kinetic energy on Zn and 13% on Y; and the lowest mode of the waves that double the cell, at q = (0, 0, 1/2), is 43 cm⁻¹, moving the atoms mostly along b, with 70% of its kinetic energy on Zn and 23% on Y (15% on Y2).", "At 300 K its phonons are strongly damped. Heat then also shifts their frequencies, which is left out, and can change the value by a third or more.", "A separate calculation of its harmonic spectrum, by frozen waves, found no imaginary mode at its own wavevectors."]}, "run_times": {"this_property": ["Drawing of randomly displaced supercells: 2 s on 4 vCPUs (AMD EPYC).", "r²SCAN single point, 74 runs: from 9 s (70 atoms, 4 k-points) to 23 s (70 atoms, 8 k-points) on 16 vCPUs (AMD EPYC), summing to 16 min.", "r²SCAN single point, 30 runs: from 20 s to 26 s (both of those: 42 atoms, 2×2×2 k-mesh) on 4 vCPUs (AMD EPYC), summing to 11 min.", "r²SCAN DFPT permittivity and Born charges with their ground state (14 atoms, 54 k-points, further k-points of its own for the field's response): 14 s on 16 vCPUs (AMD EPYC).", "phono3py and FourPhonon, phonon Boltzmann transport with three-phonon scattering and randomly sampled four-phonon processes, after a fit of force constants to given forces (14 atoms, 450 three-phonon q-points): 4.2 min on 16 vCPUs (AMD EPYC).", "Together these used 6.2 vCPU-hours."]}}